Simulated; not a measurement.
{"formula": "Nb3SeI3Br4", "space_group": "P3m1", "property": "spin–orbit splittings at the band edges", "method": {"name": "r²SCAN with spin–orbit coupling", "program": "dft", "known_error": "In our tests on 11 semiconductors with no atom heavier than tellurium, r²SCAN's split-off energies were typically 5% under the measured ones (in Carrier and Wei, arXiv:cond-mat/0403409), while its gaps are usually too narrow, and its spin splittings have had only one test against measurement (Sakano et al., arXiv:1205.3005)."}, "notes": ["The bands, and so the gap, were made self-consistent with spin–orbit coupling, with no atom moved.", "Coordinates of k are in the reciprocal axes of the conventional cell."], "caution": "Some of these results are doubtful; see the notes after them.", "values": {"r²SCAN_gap_without_the_coupling_eV": 0.88, "r²SCAN_gap_with_the_coupling_eV": 0.82, "valence_top_at": "near k = (0, 0, 0.08)", "conduction_bottom_at": "near k = (0.04, 0, 0)", "valence_spin_splitting_meV": 15, "valence_spin_splitting_coefficient_α_eV_Å": 0.1, "conduction_spin_splitting_meV": 3, "conduction_spin_splitting_coefficient_α_eV_Å": "under 0.05"}, "structure": {"cell": {"a": 7.386, "c": 6.589}, "sites": [["Nb", "3d", 0.1319, 0.8681, 0], ["Se", "1a", 0, 0, 0.2837], ["I", "3d", 0.5023, 0.4977, 0.2424], ["Br", "1b", "1/3", "2/3", 0.7967], ["Br", "3d", 0.8334, 0.1666, 0.746]], "relaxed_in": "r²SCAN+rVV10", "starting_structure": "a calculated one, made by putting other elements into a structure from the Materials Project or the Crystallography Open Database and relaxing it with the learned potential PET-OMat"}, "ground_state": {"method": "r²SCAN+rVV10", "program": "dft", "energy_above_hull_meV_per_atom": 14, "magnetic_order": "none"}, "notes_on_the_results": {"notes": ["r²SCAN's gap with the coupling, 0.82 eV, is well under HSE06's with spin–orbit coupling, 1.37, which can make the spin splittings many times too large.", "Without the coupling, neither edge is a threefold level that lies clear of the other bands, so no split-off energy is given.", "Spins at the valence edge: the band's two branches lie 15 meV apart. The edge lies 0.079 Å⁻¹ from Γ, where time reversal makes them meet, and 2.5 meV higher than the band there. Near Γ they part by 2αk, with a linear coefficient α of 0.10 eV Å along [0 0 1] and next to nothing across it. The two branches carry next to no spin.", "Spins at the conduction edge: the band's two branches lie 3.1 meV apart. The edge lies 0.041 Å⁻¹ from Γ, where time reversal makes them meet, and under 1 meV lower than the band there. Near Γ they have no splitting that is linear in k, or one with a coefficient under 0.05 eV Å. The fit gives about 0.038, which is too small to be resolved here.", "The remaining notes are on the crystal's structure and ground state.", "At its size, the gap in r²SCAN+rVV10 is typically 20 to 40% too narrow, by our tests, and can be under half the real one."]}, "run_times": {"this_property": ["r²SCAN single point, 2 runs (11 atoms): 11 s (36 k-points) and 22 s (150 k-points) on 4 vCPUs (Intel Xeon).", "r²SCAN single point with band energies (11 atoms, 5×5×5 k-mesh, bands at 75 k-points): 16 s on 16 vCPUs (AMD EPYC).", "r²SCAN single point with band energies (11 atoms, 5×5×5 k-mesh, bands at 41 k-points): 37 s on 4 vCPUs (Intel Xeon).", "r²SCAN+SOC single point with band energies (11 atoms, 4×4×4 k-mesh, with a search for the band edges over many further k-points): 33 s on 16 vCPUs (AMD EPYC).", "Together these used 18 vCPU-minutes."]}}